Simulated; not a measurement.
{"formula": "Ce2TaWN6", "space_group": "P2_1/c", "property": "band gap", "method": {"name": "HSE06, without phonons or spin–orbit coupling", "program": "dft", "known_error": "In our tests HSE06 left no gap in two magnets that are measured to have one of about 1 eV or more."}, "notes": ["The calculation keeps the crystal's symmetry, so it could miss a gap that needs orbitals or charges to order, or atoms to pair.", "The remaining notes are on the crystal's structure and ground state.", "r²SCAN leaves the 4f electron of trivalent Ce at the Fermi level, which can make an insulator a metal. A partly filled 4f shell has several states in r²SCAN, and a calculation can end in one that is up to 0.1 eV per atom above the lowest."], "caution": "The crystal's structure or ground state is in some doubt; see the notes after the results.", "values": {"band_gap_eV": 0.0, "sizes_of_the_largest_moments_within_atomic_spheres_μB": {"Ce": 0.42}}, "structure": {"cell": {"a": 5.554, "b": 5.651, "c": 9.655, "beta": 125.03}, "sites": [["Ce", "4e", 0.2559, 0.0483, 0.7502], ["Ta", "2a", 0, 0, 0], ["W", "2d", 0.5, 0, 0.5], ["N", "4e", 0.1661, 0.0223, 0.2532], ["N", "4e", 0.2482, 0.6968, 0.045], ["N", "4e", 0.3498, 0.2032, 0.0461]], "relaxed_in": "r²SCAN", "starting_structure": "a calculated one from the Alexandria database"}, "ground_state": {"method": "r²SCAN", "program": "dft", "energy_above_hull_meV_per_atom": 12, "band_gap_eV": 0.0, "band_gap_with_spin_orbit_eV": 0.0, "magnetic_order": "antiferromagnetic", "kind_of_order_is_decided_in_this_method": false}, "notes_on_the_results": {"notes": ["The remaining notes are on the crystal's structure and ground state.", "The magnetic order is undecided, since the lowest states are too close to rank with confidence. DFT often gives a metal weak moments that the real one lacks, so this one's may not be real.", "Spin–orbit coupling takes the ground state's density of states at the Fermi level from 0.37 to 0.56 per eV per atom. So large a change may come from a sharp peak, and is then unreliable.", "Spin–orbit coupling takes the ground state's largest spin moment from 0.22 to 0.08 μB."]}, "run_times": {"this_property": ["HSE06 single point with band energies (40 atoms, 45 k-points, bands at 13 k-points, spin-polarised): 51 min on 32 vCPUs (Intel Xeon).", "PBEsol+U single point, 2 runs (40 atoms, 9 k-points, spin-polarised): 23 s to 2.5 min each on 4 vCPUs.", "PBEsol+U search for the lowest filling of the orbitals (40 atoms, 9 k-points, spin-polarised, light settings): 13 min on 4 vCPUs (Intel Xeon).", "HSE06 single point with band energies, with its SCF unconverged, 2 runs (40 atoms, 45 k-points, bands at 13 k-points, spin-polarised): 13 to 15 min each on 32 vCPUs.", "Together these used 43 vCPU-hours."]}}